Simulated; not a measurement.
{"formula": "Sr3Mn2CmO8", "space_group": "Amm2", "property": "band gap", "method": {"name": "HSE06, without phonons or spin–orbit coupling", "program": "dft"}, "notes": ["HSE06 exaggerates a metal's splitting of the spins, and can make a half-metal of one that really has no such gap, or no moments.", "The calculation keeps the crystal's symmetry, so it could miss a gap that needs orbitals or charges to order, or atoms to pair.", "The remaining notes are on the crystal's structure and ground state.", "Nearly all the compounds of Cm from which the hull is built are copies of like elements' compounds, so a missing competing phase is likelier than usual.", "r²SCAN+U can choose the wrong magnetic order, or give one to a crystal that really has none."], "caution": "Some of these results are doubtful; see the notes after them.", "values": {"band_gap_eV": 0.0, "gap_of_one_spin_eV": 4.1, "sizes_of_the_largest_moments_within_atomic_spheres_μB": {"Cm": 6.47, "Mn": 3.08}}, "structure": {"cell": {"a": 5.46, "b": 5.458, "c": 12.248}, "sites": [["Sr", "2a", 0, 0, 0], ["Sr", "2a", 0, 0, 0.2861], ["Sr", "2b", 0.5, 0, 0.4969], ["Mn", "2a", 0, 0, 0.6409], ["Mn", "2b", 0.5, 0, 0.1405], ["Cm", "2b", 0.5, 0, 0.7787], ["O", "2a", 0, 0, 0.4848], ["O", "2a", 0, 0, 0.8018], ["O", "2b", 0.5, 0, 0.2995], ["O", "2b", 0.5, 0, 0.9727], ["O", "8f", 0.2565, 0.2448, 0.6459]], "relaxed_in": "r²SCAN+U (U = 1.7 eV on Mn)", "starting_structure": "a guess, made by putting other elements into another crystal's structure, with its cell estimated from like compounds, by learned potentials and a fit to DFT's volumes"}, "ground_state": {"method": "r²SCAN+U", "program": "dft", "energy_above_hull_meV_per_atom": 0, "band_gap_eV": 0.0, "band_gap_with_spin_orbit_eV": 0.0, "magnetic_order": "ferrimagnetic", "kind_of_order_is_decided_in_this_method": false}, "notes_on_the_results": {"notes": ["It is a half-metal in HSE06: the spin of the negative moments has a gap of 4.10 eV, with the Fermi level about 2.3 eV above the gap's lower edge.", "In r²SCAN+U it is a half-metal too.", "The remaining notes are on the crystal's structure and ground state.", "The crystal comes out as a metal with its U, which suits insulators: a U favours moments, and an order of charges or orbitals that would open a gap can be missed."], "on_the_method": {"known_error": "In our tests HSE06 and r²SCAN disagreed on which magnets are half-metals, as on Co₂MnSi and Co₂FeSi, and we have no test of one spin's gap against measurement."}}, "run_times": {"this_property": ["HSE06 single point with band energies, 2 runs (14 atoms, 90 k-points, bands at 7 k-points, spin-polarised): 4.3 to 9.6 min each on 16 vCPUs (Intel Xeon).", "PBEsol+U single point, 3 runs (14 atoms, 3×3×3 k-mesh, spin-polarised): 18 to 23 s each on 4 vCPUs (Intel Xeon), summing to 61 s.", "PBEsol+U search for the lowest filling of the orbitals (14 atoms, 3×3×3 k-mesh, spin-polarised, light settings): 18 s on 4 vCPUs (Intel Xeon).", "Together these used 3.8 vCPU-hours."]}}